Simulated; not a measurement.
{"property": "formation energy and charge levels of a defect in a 2D semiconductor or insulator", "host": "monolayer WSe₂ (2H)", "formula": "WSe2", "defect": "In on a site of W", "symbol": "In_W", "series": ["Atoms on a site of W, in monolayer WSe₂, with what is put in changing", "Monolayers with In on the site of a cation, with the host changing"], "method": "Plane-wave PAW DFT in our DFT code, on a free-standing monolayer that repeats only in its plane, with no symmetry and no vibrations. r²SCAN+rVV10 made 64 rough relaxations in a cell of 48 sites at one k-point, from different sites, remade bonds, random moves and net spins, and from the lowest neutral shapes among 120 relaxations in the learned potential PET-MAD and in another. r²SCAN+rVV10 relaxed the lowest few at each charge in the main cell of 108 sites at Γ, and HSE06, which has no dispersion here, relaxed the lowest few of those, and each charge's shape at the next. r²SCAN+rVV10 also tried HSE06's lowest. rev-vdW-DF2 relaxed only r²SCAN+rVV10's lowest, or failing that HSE06's. Each of these three functionals has its own lattice, which is held. Forces were brought under 0.025 eV/Å. The charges from −2 to +2 were tried. The screened hybrid is a single point on HSE06's structure. It is r²SCAN with a share of exact exchange that follows the sheet's calculated screening, from 6% at short range to 100% at long range. Spin–orbit coupling is only in the values that name it, which are single points with any moment along the normal. Each listed charge's lowest state in the main cell was tested by our DFT code's search for lower electronic states. A charged cell is corrected to a lone defect by our own form of the dielectric-slab correction (after Komsa and others, Phys. Rev. X 4, 031044), with r²SCAN+rVV10's static polarisabilities and the far atoms' potentials.", "lab_check_and_known_error": "This kind missed its lab check for levels, sites and ionisation energies, and passed it for the type of doping. The levels were measured by tunnelling in Mo and W dichalcogenides on substrates, while these sheets are free, and are themselves uncertain by 0.1 to 0.35 eV. With spin–orbit shifts added, HSE06's one-electron levels missed 21 measured depths by 0.30 eV on average (14% of the gap, against a mark of 10%), mostly by being shallower, and ordered 87% of clearly different pairs rightly. Its charge transition levels missed 12 by 0.29 eV (15%), the screened hybrid's by 0.27 (14%), and both ordered only 55% rightly. HSE06 had the measured type of doping in 24 of 26 cases, and the site, shape or spin in 10 of 14, some of them measured on thicker crystals, and two hosts' ionisation energies missed by 3% on average. Before doubtful measurements were set aside those were 25 of 29, 10 of 15 and, for three hosts, 6%. No formation energy was checked against a measurement. In r²SCAN+rVV10, and mostly in Mo and W dichalcogenides, a cell about twice as large moved formation energies and levels by 0.02 eV on average (under 1% of the mean energy or gap), though a shallow carrier's can move by 0.2. In that functional VASP repeated 49 formation energies to 0.02 eV on average (0.7% of their mean size), and 99 levels to under 0.01 eV (0.3% of the gap). In 59 cases from across this kind, a search with three times the starts found an HSE06 state that was over 0.1 eV lower (4% of a typical gap) at 10 of 195 charges, by up to 0.85 eV, though at none in a Mo or W dichalcogenide.", "definitions": "A defect counts as named while its guests stay near their sites and no other atom leaves its own by most of a bond. Other defects of the same atoms, such as swaps, weren't searched in full. Charge transition levels are thermodynamic, between the lowest shapes and spins found at each charge, and include the weakly screened energy of charging a sheet in vacuum. Of the band gaps, only the screened hybrid's and G₀W₀'s have that energy too, so a level just beyond another method's edge (a negative depth) can be inside a free sheet's gap. The screened hybrid's depths can be a few tenths of an eV too large, as its gap is mostly wider than G₀W₀'s and lacks spin–orbit coupling. A substrate or a dielectric would narrow the gap, and make donors and acceptors shallower. A carrier spreads over the cell if its mean weight on the outer half of the atoms is over 60% of that on all. A charge that is only such a carrier isn't counted, and a method that doesn't hold a charge has no value for its levels. A defect that is positive at mid-gap acts as a donor, and one that is negative as an acceptor, while a neutral one may still be a deep trap. There two charges are given where a level lies within 0.1 eV, and a neutral defect's spread carrier counts as given up. The screening length is 2π times the in-plane polarisability. One-electron levels are Kohn–Sham eigenvalues above that method's valence band, aligned by the far atoms with no charge correction. They're among the ten bands on either side of the last filled one, less those that spread over the cell. Without spin or spin–orbit coupling each holds two electrons. HSE06's solid reservoirs have r²SCAN+rVV10's cells, which are scaled to its own minimum unless they hold layers, chains or molecules. In a limit that is rich in one of the host's elements, the monolayer sets the other's, and no further compound is considered. A method in which the monolayer is unstable against its elements has no such limits. Heights count from the bent sheet, and nearest atoms are in Å from the defect's middle, with z along the normal. Moments are Hirshfeld's. A small v is a vacancy.", "notes": ["In_W(+1) has another spin within 0.05 eV in HSE06, so its spin is undecided.", "In_W(0) has another spin within 0.05 eV in HSE06, so its spin is undecided.", "In_W(-1) has another spin within 0.05 eV in HSE06, so its spin is undecided.", "In r²SCAN+rVV10 the level to the charge +2 lies well inside the valence band, and isn't listed.", "In HSE06 the charge +1 is stable over less than 0.15 eV, which is within the method's error.", "In HSE06 the charge -2 is stable over less than 0.15 eV, which is within the method's error."], "host_values": {"lattice_constants_Å": {"HSE06": [3.287], "r²SCAN+rVV10": [3.299], "rev-vdW-DF2": [3.304]}, "bonds_in_HSE06_Å": {"W–Se": [2.52]}, "band_gap_eV": {"HSE06": 2.08, "screened hybrid": 2.58, "r²SCAN+rVV10": 1.7, "rev-vdW-DF2": 1.6, "r²SCAN+rVV10 with spin–orbit coupling": 1.41, "G₀W₀ from r²SCAN, on HSE06's structure": 2.35}, "valence_band_from_the_vacuum_eV": {"HSE06": -5.47, "screened hybrid": -5.77, "r²SCAN+rVV10": -5.34, "rev-vdW-DF2": -5.31, "r²SCAN+rVV10 with spin–orbit coupling": -5.09}, "static_screening_length_in_r²SCAN+rVV10_Å": 44.1, "formation_energy_eV_per_formula_unit": {"HSE06": -1.94, "r²SCAN+rVV10": -1.62, "rev-vdW-DF2": -1.48}}, "formation_energy_when_neutral_eV": {"from solid In (I4/mmm) and bcc W": {"HSE06": 4.28, "r²SCAN+rVV10": 3.81, "rev-vdW-DF2": 4.11}, "on the two limits": "They are lower bounds, since a guest's own compounds with the host's elements may form first, which can raise them by several eV.", "W-rich, with In from solid In (I4/mmm)": {"HSE06": 4.28, "r²SCAN+rVV10": 3.81, "rev-vdW-DF2": 4.11}, "Se-rich, with In from solid In (I4/mmm)": {"HSE06": 2.34, "r²SCAN+rVV10": 2.19, "rev-vdW-DF2": 2.63}}, "charge_with_the_Fermi_level_at_mid_gap": {"HSE06": "0", "screened hybrid": "0", "r²SCAN+rVV10": "0", "rev-vdW-DF2": "0"}, "charges_stable_within_the_gap": {"HSE06": [1, 0, -1, -2], "screened hybrid": [1, 0, -1, -2]}, "charge_transition_levels": [{"transition": "(+1/0)", "from_the_vacuum_eV": {"HSE06": -5.43, "screened hybrid": -5.44, "r²SCAN+rVV10": -5.42, "rev-vdW-DF2": -5.38, "r²SCAN+rVV10 with spin–orbit coupling": -5.3}, "above_the_valence_band_eV": {"HSE06": 0.05, "screened hybrid": 0.32, "r²SCAN+rVV10": -0.08, "rev-vdW-DF2": -0.07, "r²SCAN+rVV10 with spin–orbit coupling": -0.21}, "below_the_conduction_band_eV": {"HSE06": 2.03, "screened hybrid": 2.25, "r²SCAN+rVV10": 1.78, "rev-vdW-DF2": 1.67, "r²SCAN+rVV10 with spin–orbit coupling": 1.63}}, {"transition": "(0/-1)", "from_the_vacuum_eV": {"HSE06": -4.27, "screened hybrid": -4.3, "r²SCAN+rVV10": -4.31, "rev-vdW-DF2": -4.41, "r²SCAN+rVV10 with spin–orbit coupling": -4.31}, "above_the_valence_band_eV": {"HSE06": 1.2, "screened hybrid": 1.47, "r²SCAN+rVV10": 1.03, "rev-vdW-DF2": 0.91, "r²SCAN+rVV10 with spin–orbit coupling": 0.78}, "below_the_conduction_band_eV": {"HSE06": 0.87, "screened hybrid": 1.11, "r²SCAN+rVV10": 0.67, "rev-vdW-DF2": 0.69, "r²SCAN+rVV10 with spin–orbit coupling": 0.64}}, {"transition": "(-1/-2)", "from_the_vacuum_eV": {"HSE06": -3.42, "screened hybrid": -3.45, "r²SCAN+rVV10": -3.47, "rev-vdW-DF2": -3.54, "r²SCAN+rVV10 with spin–orbit coupling": -3.45}, "above_the_valence_band_eV": {"HSE06": 2.06, "screened hybrid": 2.32, "r²SCAN+rVV10": 1.88, "rev-vdW-DF2": 1.77, "r²SCAN+rVV10 with spin–orbit coupling": 1.64}, "below_the_conduction_band_eV": {"HSE06": 0.02, "screened hybrid": 0.26, "r²SCAN+rVV10": -0.17, "rev-vdW-DF2": -0.17, "r²SCAN+rVV10 with spin–orbit coupling": -0.23}}], "agreement_of_the_methods": "HSE06, r²SCAN+rVV10 and rev-vdW-DF2 agree on the sign of the formation energy from the elements, and span 0.47 eV, or 11% of the largest. HSE06, screened hybrid, r²SCAN+rVV10 and rev-vdW-DF2 agree on its charge at mid-gap. From the vacuum, the 4 functionals' (+1/0) levels span 0.06 eV, or 3% of HSE06's gap. From the vacuum, the 4 functionals' (0/-1) levels span 0.14 eV, or 7% of HSE06's gap. From the vacuum, the 4 functionals' (-1/-2) levels span 0.12 eV, or 6% of HSE06's gap.", "states": [{"charge": 1, "method": "HSE06", "net_spin_μB": 2, "structure": "One In lies on a site of W, with 6 Se at 2.66 (×2) and 2.70 (×4) Å and 6 W at 3.41 (×2) and 3.45 (×4) Å.", "largest_moments_μB": ["W 0.39", "W 0.39", "W 0.34", "W 0.34", "In 0.06"], "Bader_charges_e": ["In +1.19"], "one_electron_levels_in_the_gap_eV": {"HSE06": ["0.08 (×2): up, filled, 66% on W, 31% on Se", "0.64: up, empty, 64% on W, 33% on Se", "1.70: up, empty, 72% on W, 27% on Se", "0.71: down, empty, 63% on W, 35% on Se", "0.94: down, empty, 64% on W, 33% on Se", "1.15: down, empty, 67% on W, 29% on Se", "1.99: down, empty, 66% on W, 33% on Se"], "r²SCAN+rVV10 with spin–orbit coupling": ["0.15: empty", "0.31: empty", "0.47: empty", "0.53: empty", "1.11: empty", "1.41: empty"]}, "charge_correction_eV": 0.71, "nearest_atoms": ["In 0.00 0.00 0.00", "Se -1.78 -1.03 1.69", "Se -1.79 -1.03 -1.69", "Se 1.82 -1.06 1.68", "Se -0.01 2.11 1.68", "Se -0.01 2.11 -1.68", "Se 1.83 -1.06 -1.68", "W -3.41 -0.02 0.00", "W -1.73 -2.94 0.00", "W -1.70 3.00 0.00", "W 1.75 -2.97 0.00", "W 1.65 3.03 0.00", "W 3.45 -0.09 0.00"], "next_states_found": [{"higher_by_eV": {"HSE06": 0.01}, "net_spin_μB": 0, "structure": "One In lies on a site of W, with 6 Se at 2.66 (×2) and 2.70 (×4) Å and 6 W at 3.42 (×2) and 3.45 (×4) Å. Its moments are opposed (a broken-symmetry state), so this isn't a true gap between multiplets."}]}, {"charge": 0, "method": "HSE06", "net_spin_μB": 3, "structure": "One In lies on a site of W, with 6 Se at 2.68 Å and 6 W at 3.43 Å.", "largest_moments_μB": ["W 0.38", "W 0.38", "W 0.38", "W 0.38", "W 0.38", "W 0.38", "In 0.09"], "Bader_charges_e": ["In +1.21"], "one_electron_levels_in_the_gap_eV": {"HSE06": ["0.14: up, filled, 66% on W, 31% on Se", "0.17 (×2): up, filled, 65% on W, 33% on Se", "1.71: up, empty, 72% on W, 28% on Se", "1.13 (×2): down, empty, 62% on W, 35% on Se", "1.30: down, empty, 69% on W, 27% on Se"], "r²SCAN+rVV10 with spin–orbit coupling": ["0.14: filled", "0.46: empty", "0.64 (×2): empty", "1.16: empty"]}, "nearest_atoms": ["In 0.00 0.00 0.00", "Se 1.81 -1.04 1.68", "Se 1.81 -1.04 -1.68", "Se 0.00 2.08 -1.68", "Se -1.80 -1.04 -1.68", "Se 0.00 2.08 1.68", "Se -1.80 -1.04 1.68", "W -1.68 2.99 0.00", "W 1.75 -2.95 0.00", "W 3.43 -0.04 0.00", "W -3.43 -0.04 0.00", "W 1.68 2.99 0.00", "W -1.75 -2.95 0.00"], "next_states_found": [{"higher_by_eV": {"HSE06": 0.04}, "net_spin_μB": 1, "structure": "One In lies on a site of W, with 6 Se at 2.68 Å and 6 W at 3.43 Å. Its moments are opposed (a broken-symmetry state), so this isn't a true gap between multiplets."}]}, {"charge": -1, "method": "HSE06", "net_spin_μB": 2, "structure": "One In lies on a site of W, with 6 Se at 2.66 (×4) and 2.71 (×2) Å and 6 W at 3.37 (×2), 3.42 (×2) and 3.48 (×2) Å.", "largest_moments_μB": ["W 0.43", "W 0.43", "W 0.34", "W 0.34", "In 0.06", "W 0.05", "W 0.05"], "Bader_charges_e": ["In +1.23"], "one_electron_levels_in_the_gap_eV": {"HSE06": ["0.30 (×2): up, filled, 64% on W, 34% on Se", "0.53: up, filled, 65% on W, 32% on Se", "1.86: up, empty, 67% on W, 32% on Se", "0.58: down, filled, 63% on W, 35% on Se", "1.31: down, empty, 61% on W, 36% on Se", "1.34: down, empty, 68% on W, 29% on Se"], "r²SCAN+rVV10 with spin–orbit coupling": ["0.02: filled", "0.20: filled", "0.34 (×2): filled", "0.68: empty", "0.74: empty", "1.31: empty"]}, "charge_correction_eV": 0.77, "nearest_atoms": ["In 0.00 0.00 0.00", "Se 1.80 -0.99 1.69", "Se -1.79 -1.00 1.69", "Se -1.79 -0.99 -1.69", "Se 1.80 -0.99 -1.69", "Se 0.00 2.13 -1.67", "Se 0.00 2.14 1.68", "W -1.67 -2.92 0.00", "W 1.68 -2.92 0.00", "W -3.42 -0.03 0.00", "W 3.42 -0.02 0.00", "W -1.67 3.06 0.00", "W 1.67 3.06 0.00"], "next_states_found": [{"higher_by_eV": {"HSE06": 0.02}, "net_spin_μB": 0, "structure": "One In lies 0.05 Å sideways from a site of W, with 6 Se at 2.66 (×4) and 2.71 (×2) Å and 6 W at 3.36 (×2), 3.42 (×2) and 3.48 (×2) Å. Its moments are opposed (a broken-symmetry state), so this isn't a true gap between multiplets."}]}, {"charge": -2, "method": "HSE06", "net_spin_μB": 1, "structure": "One In lies on a site of W, with 6 Se at 2.63 (×2) and 2.69 (×4) Å and 6 W at 3.37 (×2), 3.43 (×2) and 3.47 (×2) Å.", "largest_moments_μB": ["W 0.40", "W 0.40", "W 0.06"], "Bader_charges_e": ["In +1.25"], "one_electron_levels_in_the_gap_eV": {"HSE06": ["0.45: up, filled, 62% on W, 36% on Se", "0.63: up, filled, 63% on W, 34% on Se", "0.78: up, filled, 65% on W, 32% on Se", "2.00: up, empty, 62% on W, 38% on Se", "0.68: down, filled, 61% on W, 36% on Se", "0.77: down, filled, 64% on W, 32% on Se", "1.45: down, empty, 65% on W, 33% on Se"], "r²SCAN+rVV10 with spin–orbit coupling": ["0.22: filled", "0.43 (×2): filled", "0.57 (×2): filled", "0.83: empty"]}, "charge_correction_eV": 3.04, "nearest_atoms": ["In 0.00 0.00 0.00", "Se 1.74 -1.01 1.70", "Se 1.74 -1.01 -1.70", "Se -1.83 -1.03 1.67", "Se -1.83 -1.03 -1.67", "Se -0.03 2.10 1.67", "Se -0.03 2.10 -1.67", "W 3.37 0.03 0.00", "W 1.66 -2.94 0.00", "W 1.69 2.98 0.00", "W -1.74 -2.95 0.00", "W -1.68 3.04 0.00", "W -3.47 -0.07 0.00"]}], "run_times": ["r²SCAN+rVV10 single point in our DFT code (48 atoms): 18 s on 4 vCPUs (AMD EPYC).", "r²SCAN+rVV10 rough relaxations of the search, up to eight in turn, in our DFT code, 18 runs (48 atoms): 47 to 1,953 s each on 4 vCPUs (AMD EPYC, Intel Xeon).", "relaxations with a learned potential, and not DFT (48 atoms): 8 s on one shared H100.", "relaxations with the learned potential PET-MAD, and not DFT (48 atoms): 122 s on 16 vCPUs (AMD EPYC).", "r²SCAN+rVV10 single point in our DFT code, 6 runs (108 atoms): 36 to 188 s each on 16 vCPUs (AMD EPYC, Intel Xeon).", "r²SCAN+rVV10 relaxation in our DFT code, 10 runs (108 atoms): 92 to 388 s each on 16 vCPUs (AMD EPYC, Intel Xeon).", "HSE06 single point in our DFT code (108 atoms): 14 s on one H200.", "HSE06 relaxation in our DFT code, 6 runs (108 atoms): 268 to 499 s each on 16 vCPUs (AMD EPYC, Intel Xeon).", "HSE06 relaxation in our DFT code, 4 runs (108 atoms): 15 to 19 s each on one H200.", "HSE06 search for a lower electronic state in our DFT code, 4 runs (108 atoms): 38 to 49 s each on one H200.", "r²SCAN+rVV10 search for a lower electronic state in our DFT code, 6 runs (108 atoms): 188 to 5,185 s each on 16 vCPUs (AMD EPYC, Intel Xeon).", "screened hybrid single point in our DFT code (108 atoms): 24 s on one H100.", "screened hybrid single point with a search for a lower electronic state in our DFT code, 4 runs (108 atoms): 92 to 112 s each on one H200.", "rev-vdW-DF2 single point in our DFT code (108 atoms): 27 s on 16 vCPUs (AMD EPYC).", "rev-vdW-DF2 relaxation with a search for a lower electronic state in our DFT code, 4 runs (108 atoms): 155 to 254 s each on 16 vCPUs (AMD EPYC, Intel Xeon).", "r²SCAN+rVV10 spin–orbit single point in our DFT code (108 atoms): 14 s on one H100.", "r²SCAN+rVV10 spin–orbit single point with a search for a lower electronic state in our DFT code, 4 runs (108 atoms): 37 to 87 s each on one H200."]}